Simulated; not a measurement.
{"formula": "In4Br7", "space_group": "R-3m", "property": "relaxed structure and formation energy", "method": {"name": "r²SCAN+rVV10", "program": "dft"}, "notes": ["The hull is built from a list of measured and predicted phases of these elements, in the same method. Most of those were relaxed by a learned potential and then loosely by DFT, which in a few left the potential's cell as it was.", "A label such as In1 counts that element's sites, in the structure's order.", "The formation energy is relative to fcc In and solid Br₂.", "A real form can lie above another if it is made at high pressure or temperature. DFT can also misrank two forms, as r²SCAN puts rutile above anatase, and hcp Co above bcc.", "The gap of a halide in r²SCAN+rVV10 is typically 25 to 35% too narrow, by our tests."], "values": {"formation_energy_eV_per_atom": -0.854, "energy_above_hull_meV_per_atom": 35, "cohesive_energy_eV_per_atom": 2.76, "band_gap_eV": 2.46, "gap_is_direct": false, "least_direct_gap_eV": 2.62, "density_g_per_cm3": 4.5, "volume_Å3_per_atom": 34.18, "magnetic_order": "none", "dimensions_of_bonding": 3, "is_polar": false, "nearest_neighbours_Å": {"In–Br": 2.5}, "neighbours": {"In1": "6 Br at 2.68 Å [InBr₆ octahedron]", "In2": "6 Br at 3.46 Å", "In3": "4 Br (3 at 3.19 and 1 at 3.24 Å) [InBr₄, with angles of 73 and 137°]", "In4": "4 Br (3 at 2.50 and 1 at 2.52 Å) [InBr₄ tetrahedron]", "In5": "9 Br (3 at 3.21 and 6 at 3.83 Å) [3 more Br at 4.48 Å]", "Br1": "2 In at 2.52 and 3.24 Å (180° apart)", "Br2": "2 In at 2.50 and 3.46 Å (105° apart)", "Br3": "5 In (1 at 2.68, 2 at 3.19 to 3.21 and 2 at 3.83 Å)"}, "shortest_distances_of_other_pairs_Å": {"In–In": 3.86}, "lowest_mixture_of_other_formulas": [{"formula": "In7Br9", "space_group": "Pa-3", "share_of_atoms": 0.606, "formation_energy_eV_per_atom": -0.812, "structure_is_from": "the Materials Project"}, {"formula": "InBr3", "space_group": "C2/m", "share_of_atoms": 0.394, "formation_energy_eV_per_atom": -1.007, "structure_is_from": "the Materials Project"}], "energy_above_that_mixture_meV_per_atom": 35}, "measured": ["Measured at an unlisted temperature: a = 7.578 Å and c = 46.577 Å (Dronskowski, Angewandte Chemie (Edition international) 34, 1126, 1995; COD 1536563). The relaxed volume is 2.6% smaller. In the measured cell, the relaxed fractional coordinates put every atom within 0.20 Å of its measured place.", "Measured: volume 35.09 Å³/atom (diffraction)."], "structure": {"cell": {"a": 7.524, "c": 46.01}, "sites": [["In", "3a", 0, 0, 0], ["In", "3b", 0, 0, 0.5], ["In", "6c", 0, 0, 0.0839], ["In", "6c", 0, 0, 0.2091], ["In", "6c", 0, 0, 0.3514], ["Br", "6c", 0, 0, 0.1544], ["Br", "18h", 0.1532, 0.8468, 0.4386], ["Br", "18h", 0.168, 0.832, 0.9664]], "relaxed_in": "r²SCAN+rVV10", "before_relaxation": {"source": "a measured one from the Crystallography Open Database", "space_group": "R-3m", "cell": {"a": 7.578, "c": 46.577}, "sites": [["In", "3a", 0, 0, 0], ["In", "3b", 0, 0, 0.5], ["In", "6c", 0, 0, 0.0852], ["In", "6c", 0, 0, 0.21], ["In", "6c", 0, 0, 0.3557], ["Br", "6c", 0, 0, 0.1584], ["Br", "18h", 0.1547, 0.8453, 0.4386], ["Br", "18h", 0.1665, 0.8335, 0.9672]]}}, "notes_on_the_results": {"notes": ["DFT reaches this structure both by itself and after a learned potential has taken the relaxation's first steps. No distortion of lower symmetry was looked for, except any that an order of spins or orbitals brings, so the crystal may be unstable against one.", "Through its 4 to 9 Br, each In shares faces with 0 to 8 In, edges with 0 to 3 In, and corners with 0 to 9 In.", "Another structure of this formula, one from the Materials Project in space group C2/c, lies 7 meV per atom below the crystal. That structure has a formation energy of −0.861 eV per atom and 34.1 Å³ per atom, and is listed with 44 atoms in its primitive cell. On its own mesh of k-points, that structure's gap is 2.4 eV in r²SCAN+rVV10. The Materials Project or the COD lists a sample in that space group.", "No moments survive from a start with parallel spins.", "The band gap is indirect, from a point near k = (0, 0.35, 0.51) to the zone-boundary point k = (0, 0, 1.5). The least direct gap lies at Γ. Here k is in the reciprocal axes of the conventional cell."], "on_the_method": {"known_error": "On compounds with a large volume per atom in our tests, it missed measured formation enthalpies by 0.06 eV per atom and volumes by 1.7% on average. Its competing phases and elements may have used any of our builds. Put on one zero, their energies agreed within 0.13 meV per atom in nine of ten, but about one magnetic run in fifty ended in another state."}}, "run_times": {"relaxation_and_ground_state": ["r²SCAN+rVV10 single point, 2 runs (22 atoms, 16 k-points, spin-polarised): 18 to 20 s each on 4 vCPUs (AMD EPYC).", "r²SCAN+rVV10 relaxation, 4 runs (22 atoms): from 9 s (50 k-points, 2 steps) to 15 s (16 k-points, 8 steps) on 16 vCPUs (AMD EPYC), summing to 44 s.", "r²SCAN+rVV10 single point with band energies, 3 runs (22 atoms, 16 k-points): from 8 s (bands at 15 k-points) to 9 s (bands at 25 k-points) on 16 vCPUs (AMD EPYC), summing to 25 s.", "Together these used 21 vCPU-minutes."]}}